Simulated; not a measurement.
{"formula": "Ba2Au5Al5", "space_group": "Amm2", "property": "plasma frequency and Fermi velocity", "method": {"name": "r²SCAN", "program": "The DFT code and BoltzTraP2 26.3.1", "known_error": "In our tests on 28 metals, its plasma frequencies missed the measured ones by 13% in the median and were mostly too high, most of all in the magnets Fe and FeSn, at 1.7 and 2.6 times the measured."}, "notes": ["BoltzTraP2 interpolated the bands from 2388 irreducible k-points. The sums over the Fermi surface are at 300 K, without spin–orbit coupling. The plasma frequency is Drude's, unscreened. All electrons are taken to have one mean free path λ, which isn't calculated. Correlations that make electrons heavier are left out."], "values": {"plasma_frequency_eV": 3.01, "rms_fermi_velocity_1e5_m_per_s": 4.91, "resistivity_times_mean_free_path_1e-16_ohm_m2": 28.7, "lowest_plasma_frequency_eV": 2.78, "highest_plasma_frequency_eV": 3.14, "resistivity_times_mean_free_path_along_best_axis_1e-16_ohm_m2": 26.2, "resistivity_times_mean_free_path_along_worst_axis_1e-16_ohm_m2": 33.1}, "structure": {"cell": {"a": 5.553, "b": 11.03, "c": 8.402}, "sites": [["Ba", "2a", 0, 0, 0], ["Ba", "2b", 0.5, 0, 0.3276], ["Au", "2a", 0, 0, 0.596], ["Au", "4d", 0, 0.1942, 0.3598], ["Au", "4e", 0.5, 0.1897, 0.9289], ["Al", "2b", 0.5, 0, 0.7469], ["Al", "8f", 0.2489, 0.2016, 0.6446]], "relaxed_in": "r²SCAN", "starting_structure": "a calculated one, made by putting other elements into a structure from the Materials Project or the Crystallography Open Database and relaxing it with the learned potential PET-OMat"}, "ground_state": {"method": "r²SCAN", "program": "dft", "energy_above_hull_meV_per_atom": 0, "magnetic_order": "none"}, "notes_on_the_results": {"notes": ["The plasma frequency is 3.14 eV along b, 3.10 along c and 2.78 along a, with a root mean square of 3.01. On their own k-mesh, these sums have 0.31 states per eV and atom at the Fermi level.", "The resistivity times λ is 26.2 × 10⁻¹⁶ Ω m² along b, 27.6 along c and 33.1 along a, with a harmonic mean of 28.7."]}, "run_times": {"this_property": ["r²SCAN single point with band energies, 10 runs (12 atoms, 192 k-points): from 11 s (bands at 58 k-points) to 77 s (bands at 1,194 k-points) on 16 vCPUs (AMD EPYC), summing to 7.2 min.", "BoltzTraP2, band interpolation and Boltzmann transport, 5 runs (12 atoms, 4 bands): from 4 s (58 irreducible k-points) to 38 s (2,388 irreducible k-points) on 4 vCPUs (AMD EPYC), summing to 60 s.", "Together these used 2.0 vCPU-hours."]}}